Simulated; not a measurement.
{"formula": "SrIn2As2", "space_group": "P6_3/mmc", "property": "relaxed structure and ground state", "method": {"name": "vdW-DF3-opt2", "program": "VASP 6.6.1", "in_general": "The crystal is relaxed with density functional theory in VASP, a plane-wave PAW code, using vdW-DF3-opt2, a nonlocal van der Waals functional, with spin. DFT starts from a learned potential's guess (PET-MAD or PET-OMat) where that lies near the starting structure, and from the starting structure too where the guess goes far. A few collinear magnetic orders are tried wherever a moment survives, and the relaxation keeps the starting symmetry unless such an order lowers it. All this is at 0 K, for perfectly ordered crystals, without zero-point energy, spin–orbit coupling or a Hubbard U. VASP gives the energies, forces and stresses, and our own optimiser moves the atoms and the cell, with the stress corrected for the finite cutoff."}, "structure": {"cell": {"a": 4.262, "c": 18.101}, "sites": [["Sr", "2a", 0, 0, 0], ["In", "4f", "1/3", "2/3", 0.1726], ["As", "4f", "1/3", "2/3", 0.6073]], "relaxed_in": "vdW-DF3-opt2", "starting_structure": "a calculated one from the Materials Project", "before_relaxation": {"space_group": "P6_3/mmc", "cell": {"a": 4.259, "c": 18.205}, "sites": [["Sr", "2a", 0, 0, 0], ["In", "4f", "1/3", "2/3", 0.1731], ["As", "4f", "1/3", "2/3", 0.6088]]}}, "values": {"volume_Å3_per_atom": 28.47, "density_g_per_cm3": 5.45, "formation_energy_eV_per_atom": -0.639, "band_gap_eV": 0.0, "magnetic_order": "none"}, "notes_on_the_results": {"notes": ["Relaxed SrIn₂As₂: space group P6_3/mmc, 10 atoms in the primitive cell, 28.47 Å³ per atom, 5.45 g/cm³", "Neighbours: Sr has 6 As at 3.14 Å [SrAs₆ octahedron, angles 86 to 94°]. In has 3 As at 2.73 Å and 1 In at 2.80 Å [InAs₃, with angles of 103°]. As has 3 In at 2.73 Å and 3 Sr at 3.14 Å. The shortest Sr–In distance is 3.98 Å.", "Formation energy: −0.639 eV per atom, from fcc Sr (space group Fm-3m), tetragonal In (space group I4/mmm) and grey As (space group R-3m).", "Magnetism: no moments survive from a start with parallel spins.", "Band gap (vdW-DF3-opt2): none, or under 0.05 eV, as the valence and conduction bands touch or nearly do. They are at most 0.01 eV apart, and the search goes no further. The density of states at the Fermi level, averaged over about 0.1 eV, is under 0.02 per eV per atom."]}, "run_times": {"this_calculation": ["VASP, vdW-DF3-opt2 single point, 2 runs (10 atoms): 53 s (25 k-points, spin-polarised, light settings) and 1.9 min (98 k-points) on 16 vCPUs (AMD EPYC).", "The learned potential PET-OMat, finite-difference Hessian to precondition DFT's relaxation (10 atoms): 7 s on 4 vCPUs (Intel Xeon).", "VASP, vdW-DF3-opt2 relaxation (10 atoms, 72 k-points, 4 steps): 4.8 min on 16 vCPUs (AMD EPYC).", "VASP, vdW-DF3-opt2 single point with band energies (10 atoms, 98 k-points, bands at 244 k-points): 12 min on 16 vCPUs (AMD EPYC).", "Together these used 5.3 vCPU-hours."]}}